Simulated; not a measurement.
{"formula": "ScRhGa", "space_group": "P-62m", "property": "orbital make-up of the electronic states", "method": {"name": "r²SCAN, with Löwdin's projections of the states", "program": "our DFT code", "known_error": "In our tests on 61 crystals, our DFT code and VASP agreed within 0.05 eV on a centre and 1 point on a share nine times in ten, but another choice of orbitals often changes a share by 10 to 60% of itself, and typically moves a centre by 0.1 eV, or by 0.3 for an early metal's d and 0.7 for a metal's p."}, "notes": ["Our DFT code projects the states on free atoms' orbitals, made orthogonal by Löwdin's method, and our own script averages over energy, so counts and shares are approximate.", "A shell's centre is the mean energy of the middle 80% of its filled states, over all its element's atoms, and its marks are the means around their 10% and 90% points. Its count includes its share of the bonds, so a formally empty shell has one too.", "Energies are from the Fermi level, and states are counted down to −12 eV, or −17 for Sc 3d, Ga 4s and Ga 4p. A shell may have gaps between its marks, so its centre is a mean and needn't be a level. Weight in a distant band can pull a mark far out, and the centre too.", "Densities of states are of both spins, and are converged to about 5%, except beside narrow peaks and in dips. Those at the Fermi level are averaged over about 0.1 eV, so beside a steep edge they take in its tail.", "The rest of the states lies in shells that aren't named, such as most elements' outer s, or in no orbital, as between the atoms. Most metals' empty p shells aren't projected on, so their neighbours' counts and shares take in part of that weight.", "The d shell of Sc is wide enough to take in part of the neighbours' states, so its weight in the filled states and at the Fermi level can be too high."], "caution": "The crystal's structure or ground state is in some doubt; see the notes after the results.", "values": {"filled_shells": {"Sc 3d": {"electrons_per_atom": 1.7, "centre_eV": -2.3, "lower_mark_eV": -5.2, "upper_mark_eV": -0.4}, "Rh 4d": {"electrons_per_atom": 8.4, "centre_eV": -2.71, "lower_mark_eV": -4.1, "upper_mark_eV": -1.4}, "Ga 4s": {"electrons_per_atom": 1.2, "centre_eV": -6.8, "lower_mark_eV": -8.6, "upper_mark_eV": -2.2}, "Ga 4p": {"electrons_per_atom": 2.2, "centre_eV": -2.96, "lower_mark_eV": -5.8, "upper_mark_eV": -0.4}}, "states_at_the_fermi_level_per_eV_per_atom": 0.59, "mean_states_per_eV_per_atom_in_ranges_from_the_fermi_level": {"−1.5 to 0 eV": 0.53, "−0.3 to 0 eV": 0.49, "0 to 0.3 eV": 0.7, "0 to 1.5 eV": 0.51}, "shares_at_the_fermi_level_percent": {"Sc 3d": 37, "Ga 4p": 31, "Rh 4d": 22, "Ga 4s": 2, "the rest": 8}, "states_at_the_fermi_level_per_eV_per_atom_of_its_element": {"Sc 3d": 0.66, "Rh 4d": 0.38, "Ga 4s": 0.036, "Ga 4p": 0.55}}, "structure": {"cell": {"a": 7.005, "c": 3.549}, "sites": [["Sc", "3f", 0.4026, 0, 0], ["Rh", "1a", 0, 0, 0], ["Rh", "2d", "1/3", "2/3", 0.5], ["Ga", "3g", 0.7372, 0, 0.5]], "relaxed_in": "r²SCAN", "starting_structure": "a calculated one from the Alexandria database"}, "ground_state": {"method": "r²SCAN", "program": "our DFT code", "energy_above_hull_meV_per_atom": 41, "magnetic_order": "none"}, "notes_on_the_results": {"notes": ["Within 1.5 eV of the Fermi level the density of states, per eV and atom and averaged over about 0.1 eV, is highest (0.86) at +0.30 eV. Within 1.5 eV of the Fermi level it is lowest (0.26) at +1.20 eV.", "The remaining notes are on the crystal's structure and ground state.", "Another structure of this formula, one built by analogy with a form of YRhGa, in space group Pnma, lies 22 meV per atom below the crystal."]}, "run_times": {"this_property": ["Our DFT code, r²SCAN single point with density of states (9 atoms, 360 k-points, 2,299-point k-mesh for the density of states): 26 s on 16 vCPUs (AMD EPYC)."]}}